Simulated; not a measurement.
{"formula": "Sc(NH3)Br3", "space_group": "P-1", "property": "phonon spectrum", "method": {"name": "harmonic phonons by finite displacements in r²SCAN+rVV10", "program": "The DFT code for the forces and phonopy 4.13 for the interpolation, with our own scripts for the force constants and sums", "known_error": "In our tests of r²SCAN on insulators without moments, the highest optical frequency at Γ, without any longitudinal shift, was typically 1.3% from the measured one (91 crystals) and the entropy at 298 K 1.2% (62), with nine in ten within about 6 and 4%, but one soft polar mode was 30% too low."}, "notes": ["The force constants are from frozen waves at 8 distinct wavevectors, on a superlattice that is at least 14 Å across.", "The LO–TO splitting is from Born charges and ε∞ found by perturbation theory with r²SCAN.", "The optical frequencies at Γ are without the shift of the longitudinal modes.", "The sums over the modes are given whether or not the crystal survives to each temperature, and leave out anharmonicity and thermal expansion.", "An instability between the calculated wavevectors could be missed, as could a weak one to a uniform strain.", "The Debye temperature is that of a Debye spectrum with the same mean frequency, and can lie far from the usual one, which rests on the sound waves.", "The dispersion's lines are in the reciprocal axes of the conventional cell, and run from Γ up to the wave that doubles the primitive cell. A point with * is interpolated, which is least sure for the lowest branches, and can make a real mode imaginary. At ζ = 0 the longitudinal modes have their shift for that direction. Only the lowest and the highest modes are listed, and … stands for the rest.", "Wavevectors q are in the reciprocal axes of the conventional cell.", "The remaining notes are on the crystal's structure and ground state.", "The gap in r²SCAN+rVV10 is typically 20 to 30% too narrow, by our tests."], "caution": "Some of these results are doubtful; see the notes after them.", "values": {"has_imaginary_modes": null, "highest_frequency_cm-1": 3494, "optical_frequencies_at_gamma_cm-1": [23, 30, 35, 37, 40, 43, 44, 51, 57, 67, 73, 73, 76, 76, 79, 82, 85, 87, 92, 92, 104, 106, 109, 111, 117, 126, 126, 128, 129, 131, 137, 138, 139, 142, 146, 149, 149, 150, 152, 154, 157, 179, 180, 181, 185, 188, 189, 196, 204, 221, 223, 247, 253, 255, 259, 286, 287, 406, 409, 411, 414, 591, 595, 596, 598, 609, 609, 616, 620, 1281, 1286, 1286, 1288, 1621, 1622, 1622, 1625, 1628, 1628, 1628, 1630, 3337, 3337, 3340, 3344, 3405, 3405, 3416, 3416, 3490, 3490, 3490, 3492], "highest_longitudinal_frequency_at_gamma_cm-1": 3494, "frequencies_at_zone_boundary_cm-1": {"q = (0, 1/2, 1/2)": [15, 20, 31, 34, 39, 39, 44, 44, 47, 54, 60, 61, 63, 67, 70, 71, 72, 76, 83, 83, 86, 86, 87, 101, 105, 110, 112, 117, 126, 126, 128, 129, 130, 134, 138, 139, 143, 147, 149, 150, 151, 152, 153, 159, 173, 177, 181, 182, 194, 194, 196, 208, 225, 229, 251, 255, 269, 278, 279, 283, 408, 411, 411, 415, 591, 594, 597, 602, 609, 609, 616, 620, 1281, 1286, 1288, 1290, 1622, 1623, 1624, 1626, 1627, 1628, 1629, 1630, 3337, 3338, 3340, 3353, 3405, 3405, 3416, 3416, 3490, 3490, 3490, 3494], "q = (1/2, 0, 1/2)": [16, 28, 30, 41, 43, 44, 44, 46, 60, 62, 62, 66, 69, 69, 70, 71, 74, 78, 79, 82, 85, 87, 90, 96, 100, 108, 112, 118, 125, 125, 126, 129, 130, 136, 138, 141, 145, 148, 149, 149, 152, 154, 157, 158, 177, 179, 180, 180, 190, 192, 196, 202, 219, 226, 249, 253, 262, 267, 281, 294, 407, 411, 411, 416, 584, 585, 588, 589, 610, 612, 614, 615, 1287, 1287, 1290, 1290, 1622, 1623, 1625, 1625, 1627, 1628, 1629, 1630, 3338, 3339, 3340, 3342, 3409, 3409, 3412, 3414, 3490, 3490, 3491, 3492], "q = (0, 0, 1/2)": [16, 19, 22, 25, 33, 33, 45, 50, 51, 52, 54, 58, 64, 66, 68, 72, 73, 76, 81, 83, 88, 89, 100, 102, 102, 109, 110, 116, 126, 126, 127, 130, 130, 135, 138, 141, 143, 146, 149, 150, 152, 154, 155, 157, 175, 177, 183, 183, 191, 194, 198, 205, 226, 228, 249, 253, 269, 277, 284, 293, 407, 410, 412, 414, 592, 595, 597, 597, 614, 614, 616, 619, 1282, 1284, 1288, 1289, 1621, 1622, 1623, 1625, 1628, 1628, 1630, 1630, 3337, 3339, 3341, 3344, 3409, 3410, 3414, 3414, 3490, 3490, 3492, 3492], "q = (0, 1/2, 0)": [17, 18, 24, 26, 31, 39, 39, 41, 50, 50, 55, 57, 65, 65, 70, 72, 75, 76, 81, 82, 90, 90, 100, 103, 104, 109, 111, 115, 126, 126, 128, 129, 131, 136, 138, 140, 143, 147, 150, 151, 152, 152, 155, 155, 177, 179, 180, 184, 189, 191, 197, 210, 223, 230, 247, 254, 267, 277, 287, 291, 407, 409, 412, 414, 592, 596, 596, 602, 610, 610, 618, 618, 1284, 1284, 1287, 1289, 1622, 1622, 1625, 1625, 1626, 1627, 1630, 1632, 3337, 3339, 3341, 3345, 3409, 3411, 3412, 3414, 3490, 3490, 3492, 3492], "q = (1/2, 0, 0)": [19, 22, 34, 35, 40, 41, 47, 47, 57, 59, 61, 64, 68, 68, 74, 74, 76, 78, 79, 81, 89, 92, 96, 98, 100, 106, 111, 114, 124, 125, 126, 128, 129, 137, 137, 140, 145, 147, 148, 149, 151, 154, 156, 160, 174, 179, 183, 186, 188, 189, 199, 203, 226, 226, 249, 253, 264, 276, 282, 283, 408, 411, 414, 416, 583, 586, 588, 592, 609, 610, 616, 616, 1287, 1288, 1289, 1291, 1622, 1623, 1625, 1626, 1627, 1628, 1628, 1629, 3336, 3337, 3342, 3343, 3405, 3405, 3415, 3416, 3490, 3490, 3492, 3492], "q = (1/2, 1/2, 0)": [27, 32, 34, 34, 43, 44, 47, 51, 56, 60, 61, 64, 67, 68, 70, 73, 75, 79, 80, 80, 86, 90, 92, 96, 98, 106, 108, 117, 123, 124, 127, 130, 131, 136, 137, 139, 145, 146, 150, 150, 151, 153, 156, 157, 173, 178, 182, 185, 188, 191, 196, 207, 227, 230, 252, 253, 270, 270, 282, 284, 407, 412, 412, 416, 582, 586, 589, 590, 611, 612, 613, 615, 1285, 1289, 1289, 1290, 1623, 1624, 1624, 1624, 1628, 1628, 1629, 1629, 3337, 3339, 3340, 3344, 3409, 3409, 3412, 3412, 3490, 3490, 3491, 3491], "q = (1/2, 1/2, 1/2)": [31, 36, 37, 39, 47, 48, 51, 52, 57, 58, 60, 62, 64, 68, 69, 72, 74, 74, 75, 76, 82, 88, 94, 99, 99, 107, 112, 114, 123, 126, 127, 130, 131, 136, 138, 139, 145, 147, 150, 151, 152, 155, 156, 159, 175, 177, 179, 180, 191, 192, 196, 204, 224, 229, 251, 257, 265, 271, 282, 282, 407, 410, 412, 416, 582, 585, 589, 590, 608, 609, 615, 616, 1286, 1288, 1291, 1291, 1622, 1623, 1624, 1625, 1627, 1627, 1628, 1630, 3336, 3337, 3343, 3345, 3405, 3405, 3415, 3416, 3490, 3490, 3491, 3492]}, "dispersion_cm-1": {"(ζ, 0, 0)": {"ζ = 0": [0, 0, 0, 23, 30, 35, 37, 41, 43, 44, 51, 57, 67, 73, 73, 76, 76, "…", 3416, 3490, 3490, 3491, 3492], "ζ = 1/4*": [12, 19, 24, 30, 36, 39, 39, 44, 47, 52, 58, 62, 67, 69, 71, "…", 3416, 3490, 3490, 3491, 3492], "ζ = 1/2": [19, 22, 34, 35, 40, 41, 47, 47, 57, 59, 61, 64, 68, 68, 74, "…", 3415, 3416, 3490, 3490, 3492, 3492]}, "(0, ζ, 0)": {"ζ = 0": [0, 0, 0, 23, 31, 35, 37, 40, 43, 44, 51, 57, 67, 73, 73, 76, 76, "…", 3416, 3416, 3490, 3490, 3490, 3493], "ζ = 1/4*": [10, 13, 20, 27, 32, 36, 37, 41, 42, 47, 52, 58, 67, 68, 73, "…", 3415, 3490, 3490, 3491, 3493], "ζ = 1/2": [17, 18, 24, 26, 31, 39, 39, 41, 50, 50, 55, 57, 65, 65, 70, 72, "…", 3414, 3490, 3490, 3491, 3492]}, "(0, 0, ζ)": {"ζ = 0": [0, 0, 0, 23, 31, 35, 37, 40, 43, 44, 51, 57, 67, 73, 73, 76, 76, "…", 3416, 3490, 3490, 3490, 3493], "ζ = 1/4*": [9, 14, 22, 27, 30, 34, 36, 42, 46, 51, 52, 58, 66, 69, 72, "…", 3415, 3490, 3490, 3491, 3493], "ζ = 1/2": [16, 19, 22, 25, 33, 33, 45, 50, 51, 52, 54, 58, 64, 66, 69, "…", 3414, 3414, 3490, 3490, 3491, 3492]}}, "density_of_states": {"bin_width_cm-1": 200, "percent_of_modes": [53, 9, 8, 4, 0, 0, 4, 0, 8, 0, 0, 0, 0, 0, 0, 0, 4, 8]}, "mean_frequency_cm-1": 764, "mean_frequency_by_element_cm-1": {"Sc": 220, "N": 546, "H": 1679, "Br": 102}, "debye_temperature_of_the_mean_frequency_K": 1465, "widest_gap_cm-1": 1704, "branch_groups": [{"branches": 44, "range_cm-1": [0, 160], "kinetic_energy_percent": {"Br": 72, "H": 11}}, {"branches": 8, "range_cm-1": [173, 210], "kinetic_energy_percent": {"N": 34, "Br": 31, "Sc": 19, "H": 17}}, {"branches": 8, "range_cm-1": [219, 300], "kinetic_energy_percent": {"Sc": 73, "Br": 22}}, {"branches": 4, "range_cm-1": [406, 419], "kinetic_energy_percent": {"N": 58, "Sc": 29, "H": 13}}, {"branches": 8, "range_cm-1": [582, 620], "kinetic_energy_percent": {"H": 86, "N": 12}}, {"branches": 4, "range_cm-1": [1281, 1291], "kinetic_energy_percent": {"H": 84, "N": 16}}, {"branches": 8, "range_cm-1": [1621, 1632], "kinetic_energy_percent": {"H": 95}}, {"branches": 4, "range_cm-1": [3336, 3353], "kinetic_energy_percent": {"H": 97}}, {"branches": 4, "range_cm-1": [3404, 3417], "kinetic_energy_percent": {"H": 92}}, {"branches": 4, "range_cm-1": [3489, 3494], "kinetic_energy_percent": {"H": 93}}], "zero_point_energy_meV_per_atom": 142.0, "vibrational_free_energy_meV_per_atom": {"50 K": 141, "100 K": 137, "200 K": 120, "298 K": 96, "600 K": -11, "1000 K": -199}, "vibrational_entropy_J_per_K_mol_atoms": {"50 K": 4.7, "100 K": 11.2, "200 K": 20.6, "298 K": 27.1, "600 K": 39.8, "1000 K": 50.1}, "isochoric_heat_capacity_J_per_K_mol_atoms": {"50 K": 6.9, "100 K": 11.7, "200 K": 15.3, "298 K": 16.9, "600 K": 19.4, "1000 K": 21.2}, "isochoric_specific_heat_at_298_K_J_per_g_K": 0.449, "mean_on_site_force_constant_N_per_m": {"Sc": 160, "N": 799, "H": 263, "Br": 65}, "rms_displacement_along_one_axis_at_298_K_Å": null, "rms_displacement_along_one_axis_at_0_K_Å": null, "rms_displacement_by_axis_at_298_K_Å": null}, "structure": {"cell": {"a": 7.326, "b": 9.465, "c": 9.513, "alpha": 73.16, "beta": 77.44, "gamma": 79.06}, "sites": [["Sc", "2i", 0.0772, 0.1958, 0.4417], ["Sc", "2i", 0.4002, 0.3083, 0.0535], ["N", "2i", 0.2627, 0.2912, 0.5396], ["N", "2i", 0.3142, 0.794, 0.0412], ["H", "2i", 0.2057, 0.7702, 0.0044], ["H", "2i", 0.2331, 0.2671, 0.6535], ["H", "2i", 0.2498, 0.405, 0.5028], ["H", "2i", 0.2863, 0.7586, 0.1551], ["H", "2i", 0.3012, 0.9078, 0.0158], ["H", "2i", 0.4026, 0.254, 0.5135], ["Br", "2i", 0.0853, 0.4276, 0.2049], ["Br", "2i", 0.0973, 0.9586, 0.6728], ["Br", "2i", 0.2295, 0.6797, 0.4334], ["Br", "2i", 0.2245, 0.1845, 0.928], ["Br", "2i", 0.4051, 0.0799, 0.2937], ["Br", "2i", 0.4108, 0.5487, 0.8262]], "relaxed_in": "r²SCAN+rVV10", "starting_structure": "a measured one from the Crystallography Open Database"}, "ground_state": {"method": "r²SCAN+rVV10", "program": "dft", "energy_above_hull_meV_per_atom": 0, "magnetic_order": "none"}, "notes_on_the_results": {"notes": ["The zone's boundary is listed only where a wave doubles the cell. The softest mode there has 82% of its kinetic energy on Br and 14% on Sc, and moves the atoms mostly along a.", "A mode at Γ or on the zone's boundary is too soft, beside the calculation's noise, to be sure of its frequency or that it's real, so the displacements are unsettled and may be far off, and the sums at 50 to 200 K are less sure than the rest."]}, "run_times": {"this_property": ["r²SCAN+rVV10 single point, 433 runs: from 10 s (32 atoms, 32 k-points) to 74 s (64 atoms, 16 k-points) on 16 vCPUs, summing to 3.0 h.", "r²SCAN DFPT permittivity and Born charges with their ground state (32 atoms, 18 k-points, further k-points of its own for the field's response): 40 s on 16 vCPUs (Intel Xeon).", "phonopy, phonon spectrum and thermal properties from given force constants (32 atoms): 49 s on 4 vCPUs (Intel Xeon).", "phonopy, phonon density of states from given force constants (32 atoms): 13 s on 4 vCPUs (Intel Xeon).", "phonopy, phonon dispersion from given force constants (32 atoms): 3 s on 4 vCPUs (Intel Xeon).", "Together these used 47 vCPU-hours."]}}